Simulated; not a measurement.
{"material": "amorphous SiO₂/largely crystalline HfO₂ with an oxide layer of 75% Sm and 25% Ta", "family": "dipole layers between amorphous silica and largely crystalline hafnia", "design": {"dopant": "Sm", "codopant": "Ta", "share": 25}, "added_cations_1e14_per_cm2": {"Sm": 5.44, "Ta": 1.81}, "method": "Learned potentials made this structure. NEP89 quenched the two films, and PET-MAD relaxed them, and then, with every mass set to 25 u, melted the middle of the stack at 5000 K, held it at 3200 K for 4.5 ps, cooled it to 1400 K in 9 ps and then to 100 K, and relaxed it. r²SCAN in our DFT code at 500 eV (PAW, Γ point, dipole correction) then relaxed it for up to 12 steps, towards 0.12 eV/Å. Atoms tagged 0 stayed where the potentials put them, and those tagged 2 moved as one body. The undoped stacks' and crystalline oxides' values were calculated beforehand in our DFT code, with the same PAW files. A threshold shift is the vacuum step of a blank, which is the same stack with a layer of HfO₂, less this stack's. The learned potential is poor for open 4f shells, so it melted Y in place of Sm, and only the DFT relaxation tells the two apart. There Sm is trivalent, with its 4f electrons held in the core, so their levels are left out of the gap.", "check_against_measurements": "This method missed its check: for six elements, differences between mean shifts were 0.32 V off, where 0.25 was allowed and predicting no change gives 0.44. That supports a large change's direction, and not its size. The other quantities are unchecked. No measured shift was compared for Sm.", "limits": "There is no silicon channel, gate metal or fixed charge, and the layer was put at the interface by hand. The potentials have no explicit long-range electrostatics. PET-MAD's energies favour large dipoles more than r²SCAN's do, so it probably exaggerates differences between layers. The slab's free faces can set its gap. The melt's height is fixed by an assumed volume for each oxide, which the added thickness mostly repeats.", "note": "This is one small glass. Its step scatters from glass to glass by 0.6 to 1.2 V, depending on the layer, so only the mean of many is a prediction. A state's shares are as our DFT code divides it among the atoms, and another division would give other shares.", "caution": "Some of these results are doubtful; see the notes after them.", "zero_of_the_shifts": "The blank only adds HfO₂ to HfO₂, which should shift nothing, yet its vacuum step lies 0.26 ± 0.05 V from that of the stack with no layer, for an unknown cause. So the zero of these shifts is unsure by about that much, and those from the blank were mostly more negative than the measured ones.", "threshold_shift_of_all_cells_V": {"mean": -0.351, "standard_error": 0.07, "cells": 128, "mean_from_the_stack_with_no_layer": -0.087}, "r2SCAN": {"vacuum_step_hafnia_less_silica_eV": -2.774, "slab_gap_eV": 3.378, "highest_filled_state_shares": {"O": 0.96, "Si": 0.03, "Hf": 0.01, "Sm": 0.01, "Ta": 0.0}, "lowest_empty_state_shares": {"O": 0.4, "Si": 0.0, "Hf": 0.6, "Sm": 0.0, "Ta": 0.0}, "threshold_shift_V": 1.094, "largest_force_left_eV_per_angstrom": 0.101, "dopants": {"Sm": {"effective_coordination_number": 5.16, "oxygen_bond_angstrom": 2.296, "share_of_its_oxygens_on_Si": 0.56, "share_of_its_oxygens_on_Hf": 0.56}, "Ta": {"effective_coordination_number": 4.8, "oxygen_bond_angstrom": 1.935, "share_of_its_oxygens_on_Si": 0.1, "share_of_its_oxygens_on_Hf": 0.7}}, "Si_O_Si_bridges": 40, "oxygens_on_one_Si": 16, "O_O_bonds": 0}, "structure_from_the_learned_potentials": {"cell_angstrom": [10.5, 10.5, 30.0], "elements": "O O Si O O Si O Si Si O O O Si O O O O O O O O O O Si O O O O O Si Si O Si Si O O O O Si O O O O Si Si O Si Si Si O O Si Si O Si O O O Si O O O Si O Si O O Si O O O Si O O Hf O O O Hf O Hf O O O O O O Hf O O Hf O O O O O Hf O Hf O Hf O Hf O Hf Hf O Hf Hf Hf O Hf O O Hf O O Hf O Hf O Hf O O O O O O O O Hf Hf O Hf O O O O Hf O Hf O O O O O O O O O O Sm Sm Sm O O O Sm Sm Ta O Ta Sm O O O", "tags": "1011100100000111101111000110011001011110001000101000001011010010000110101212212112111221121111211222112222122221212121221122122111121112222112121111111111111111111111", "positions_angstrom": [[6.493, 7.011, 11.391], [4.267, 9.809, 8.965], [2.815, 9.378, 12.324], [0.304, 4.188, 16.414], [1.688, 9.824, 13.455], [1.011, 0.326, 6.918], [6.202, 9.382, 7.045], [8.297, 10.453, 12.331], [4.406, 6.244, 7.387], [1.91, 1.123, 5.816], [3.037, 5.492, 7.777], [6.726, 3.792, 5.357], [10.164, 8.204, 6.805], [1.12, 6.77, 10.247], [6.972, 0.889, 12.514], [0.877, 5.669, 18.396], [8.942, 10.088, 13.735], [7.624, 4.59, 7.775], [2.772, 7.737, 12.237], [7.942, 9.082, 11.542], [3.147, 3.099, 11.773], [2.29, 9.724, 10.804], [8.337, 10.475, 8.035], [10.288, 6.881, 9.347], [7.386, 8.302, 9.084], [2.059, 3.977, 9.537], [0.922, 1.752, 15.686], [5.408, 3.419, 7.639], [9.9, 5.67, 8.341], [1.537, 6.8, 11.822], [6.075, 6.063, 12.656], [10.489, 1.35, 7.623], [3.357, 1.663, 6.343], [2.188, 2.696, 10.512], [8.288, 2.269, 6.704], [3.016, 1.466, 9.905], [0.634, 2.339, 10.747], [3.242, 4.166, 14.178], [7.672, 7.824, 10.605], [9.252, 4.658, 5.853], [2.946, 2.609, 7.624], [0.332, 9.541, 6.192], [0.243, 7.051, 12.74], [2.288, 4.052, 7.953], [7.985, 3.82, 6.385], [8.599, 2.178, 9.339], [9.518, 2.194, 10.747], [4.647, 9.438, 7.424], [2.845, 10.429, 9.468], [0.233, 6.815, 6.17], [1.908, 10.267, 8.142], [6.268, 4.406, 8.628], [8.918, 1.454, 7.942], [4.84, 5.424, 6.021], [4.202, 3.025, 14.869], [10.433, 8.205, 8.419], [1.965, 5.285, 12.193], [6.29, 3.815, 10.083], [7.622, 9.087, 7.699], [9.035, 6.902, 10.445], [4.16, 0.255, 6.571], [5.475, 5.844, 8.595], [10.281, 2.889, 15.466], [4.175, 7.852, 7.177], [10.364, 5.351, 6.809], [8.543, 8.26, 6.646], [1.026, 4.237, 6.952], [3.292, 4.488, 12.603], [7.26, 4.983, 12.818], [4.233, 2.712, 5.427], [9.332, 0.721, 11.36], [5.255, 3.833, 6.042], [4.745, 9.02, 18.929], [6.624, 0.765, 24.582], [7.696, 1.621, 17.401], [6.627, 4.264, 24.592], [1.372, 0.763, 24.583], [0.233, 9.11, 18.926], [2.668, 9.505, 24.214], [8.769, 2.546, 16.028], [7.523, 6.241, 20.615], [9.394, 2.512, 22.823], [4.635, 3.625, 20.808], [8.647, 8.068, 16.951], [3.568, 1.55, 14.797], [9.065, 7.764, 24.635], [6.672, 6.011, 22.631], [2.083, 0.104, 15.314], [9.358, 3.246, 18.596], [6.668, 9.514, 22.625], [9.477, 5.005, 17.729], [6.978, 10.083, 18.455], [7.946, 8.38, 20.034], [3.724, 5.71, 18.17], [6.673, 2.521, 22.629], [0.124, 0.844, 20.961], [4.277, 7.144, 19.418], [1.42, 6.009, 22.631], [2.67, 2.508, 24.217], [6.624, 7.766, 24.584], [6.255, 9.596, 20.325], [6.231, 0.83, 16.338], [7.92, 9.511, 24.209], [4.14, 9.507, 22.823], [0.006, 0.762, 23.109], [7.921, 2.51, 24.213], [7.762, 5.498, 16.711], [7.921, 6.011, 24.216], [2.669, 6.006, 24.218], [0.006, 7.761, 23.11], [3.814, 7.758, 24.641], [5.508, 9.425, 16.978], [3.818, 4.257, 24.643], [6.472, 2.995, 18.381], [5.254, 7.759, 23.113], [0.077, 7.836, 21.103], [4.143, 6.009, 22.83], [6.418, 2.747, 20.385], [1.372, 7.758, 24.586], [0.009, 4.262, 23.113], [2.166, 3.071, 19.301], [1.365, 9.495, 20.499], [9.065, 0.759, 24.634], [9.392, 9.513, 22.818], [0.153, 4.268, 21.036], [3.813, 0.753, 24.636], [1.423, 2.518, 22.63], [5.509, 7.78, 21.032], [7.814, 4.152, 20.82], [5.426, 0.882, 20.961], [0.714, 6.132, 20.316], [5.26, 4.261, 23.117], [5.569, 2.806, 14.016], [2.95, 2.32, 20.843], [5.796, 7.305, 17.0], [4.145, 2.511, 22.83], [1.419, 9.509, 22.627], [9.068, 4.26, 24.637], [5.254, 0.759, 23.111], [9.207, 6.078, 19.514], [9.565, 2.545, 20.424], [1.376, 4.261, 24.591], [8.75, 6.847, 14.494], [9.393, 6.011, 22.827], [4.23, 9.93, 12.763], [2.457, 7.548, 20.18], [7.955, 1.424, 20.166], [4.708, 5.228, 12.267], [5.974, 6.687, 14.16], [3.838, 9.79, 16.058], [4.259, 3.609, 16.394], [6.641, 3.06, 11.994], [9.427, 5.151, 12.94], [2.298, 4.181, 17.485], [0.866, 9.275, 15.959], [2.765, 0.423, 20.438], [10.174, 3.543, 14.019], [10.246, 8.57, 14.329], [5.708, 4.93, 17.446], [8.938, 9.172, 18.394], [6.656, 9.02, 15.281], [7.226, 7.231, 15.56], [5.515, 0.429, 14.165], [8.846, 3.371, 11.594], [6.061, 5.882, 19.433], [9.225, 0.362, 17.702]]}, "structure_after_r2SCAN": {"cell_angstrom": [10.5, 10.5, 30.0], "elements": "O O Si O O Si O Si Si O O O Si O O O O O O O O O O Si O O O O O Si Si O Si Si O O O O Si O O O O Si Si O Si Si Si O O Si Si O Si O O O Si O O O Si O Si O O Si O O O Si O O Hf O O O Hf O Hf O O O O O O Hf O O Hf O O O O O Hf O Hf O Hf O Hf O Hf Hf O Hf Hf Hf O Hf O O Hf O O Hf O Hf O Hf O O O O O O O O Hf Hf O Hf O O O O Hf O Hf O O O O O O O O O O Sm Sm Sm O O O Sm Sm Ta O Ta Sm O O O", "tags": "1011100100000111101111000110011001011110001000101000001011010010000110101212212112111221121111211222112222122221212121221122122111121112222112121111111111111111111111", "positions_angstrom": [[6.455, 6.965, 11.336], [4.267, 9.809, 8.965], [2.749, 9.318, 12.334], [-0.105, 4.09, 16.447], [1.635, 9.775, 13.482], [1.011, 0.326, 6.918], [6.202, 9.382, 7.045], [8.247, 10.406, 12.294], [4.406, 6.244, 7.387], [1.91, 1.123, 5.816], [3.037, 5.492, 7.777], [6.726, 3.792, 5.357], [10.164, 8.204, 6.805], [1.11, 6.758, 10.258], [6.875, 0.768, 12.401], [0.507, 5.396, 18.541], [8.814, 10.181, 13.77], [7.624, 4.59, 7.775], [2.7, 7.677, 12.28], [7.985, 8.951, 11.622], [3.132, 3.057, 11.753], [2.256, 9.669, 10.802], [8.337, 10.475, 8.035], [10.288, 6.881, 9.347], [7.386, 8.302, 9.084], [2.026, 3.947, 9.535], [0.908, 1.78, 15.996], [5.408, 3.419, 7.639], [9.9, 5.67, 8.341], [1.476, 6.745, 11.837], [6.028, 6.029, 12.596], [10.489, 1.35, 7.623], [3.357, 1.663, 6.343], [2.147, 2.659, 10.501], [8.288, 2.269, 6.704], [2.972, 1.425, 9.909], [0.598, 2.315, 10.79], [3.198, 4.106, 14.155], [7.668, 7.774, 10.586], [9.252, 4.658, 5.853], [2.946, 2.609, 7.624], [0.332, 9.541, 6.192], [0.18, 6.961, 12.758], [2.288, 4.052, 7.953], [7.985, 3.82, 6.385], [8.599, 2.178, 9.339], [9.483, 2.131, 10.751], [4.647, 9.438, 7.424], [2.83, 10.387, 9.472], [0.233, 6.815, 6.17], [1.908, 10.267, 8.142], [6.268, 4.406, 8.628], [8.918, 1.454, 7.942], [4.84, 5.424, 6.021], [4.033, 2.876, 14.857], [10.433, 8.205, 8.419], [1.906, 5.223, 12.196], [6.282, 3.832, 10.078], [7.622, 9.087, 7.699], [9.026, 6.867, 10.423], [4.16, 0.255, 6.571], [5.475, 5.844, 8.595], [10.087, 2.682, 15.57], [4.175, 7.852, 7.177], [10.364, 5.351, 6.809], [8.543, 8.26, 6.646], [1.026, 4.237, 6.952], [3.251, 4.441, 12.581], [7.204, 4.953, 12.82], [4.233, 2.712, 5.427], [9.296, 0.63, 11.306], [5.255, 3.833, 6.042], [4.399, 8.707, 18.956], [6.19, 0.503, 24.701], [7.485, 1.432, 17.546], [6.193, 4.002, 24.711], [0.938, 0.501, 24.702], [-0.118, 8.776, 19.053], [2.234, 9.243, 24.333], [8.613, 2.194, 16.103], [7.107, 5.985, 20.742], [8.96, 2.251, 22.942], [4.263, 3.397, 20.962], [8.331, 7.823, 17.169], [3.408, 1.416, 14.614], [8.631, 7.503, 24.754], [6.238, 5.749, 22.75], [1.979, 0.049, 15.363], [8.986, 3.01, 18.673], [6.234, 9.252, 22.744], [9.128, 4.816, 17.845], [6.623, 9.843, 18.633], [7.514, 8.119, 20.222], [3.349, 5.486, 18.217], [6.239, 2.259, 22.748], [-0.274, 0.558, 21.079], [3.855, 6.879, 19.511], [0.986, 5.747, 22.75], [2.236, 2.246, 24.335], [6.19, 7.504, 24.703], [5.806, 9.33, 20.428], [6.031, 0.628, 16.498], [7.486, 9.249, 24.328], [3.706, 9.245, 22.942], [-0.428, 0.5, 23.228], [7.487, 2.249, 24.332], [7.508, 5.294, 16.719], [7.487, 5.75, 24.335], [2.235, 5.744, 24.337], [-0.428, 7.5, 23.229], [3.38, 7.497, 24.76], [5.286, 9.212, 17.048], [3.384, 3.995, 24.762], [6.158, 2.776, 18.494], [4.82, 7.497, 23.232], [-0.343, 7.577, 21.238], [3.709, 5.747, 22.949], [6.046, 2.522, 20.484], [0.938, 7.496, 24.705], [-0.425, 4.0, 23.232], [1.769, 2.78, 19.495], [0.984, 9.2, 20.623], [8.631, 0.497, 24.753], [8.958, 9.251, 22.936], [-0.272, 4.015, 21.16], [3.379, 0.492, 24.755], [0.989, 2.256, 22.748], [5.036, 7.53, 21.154], [7.403, 3.929, 20.953], [4.993, 0.642, 21.061], [0.293, 5.876, 20.436], [4.826, 3.999, 23.236], [5.501, 2.73, 14.178], [2.609, 2.0, 20.978], [5.532, 7.106, 16.944], [3.711, 2.249, 22.948], [0.985, 9.248, 22.746], [8.634, 3.998, 24.756], [4.82, 0.497, 23.23], [8.801, 5.844, 19.643], [9.229, 2.276, 20.508], [0.942, 3.999, 24.71], [8.632, 6.72, 14.618], [8.959, 5.75, 22.946], [4.188, 9.825, 12.732], [2.053, 7.287, 20.315], [7.586, 1.214, 20.313], [4.664, 5.173, 12.23], [5.858, 6.654, 14.098], [3.661, 9.696, 16.113], [3.925, 3.31, 16.429], [6.49, 2.977, 12.0], [9.425, 4.981, 13.019], [1.912, 3.803, 17.528], [0.713, 9.272, 16.009], [2.383, 0.114, 20.548], [10.072, 3.198, 14.073], [10.092, 8.533, 14.332], [5.384, 4.724, 17.438], [8.566, 8.906, 18.614], [6.555, 8.878, 15.399], [7.038, 7.055, 15.582], [5.516, 0.274, 14.194], [8.771, 3.249, 11.641], [5.675, 5.672, 19.518], [8.91, 0.116, 17.974]]}, "notes_on_the_results": {"known_limit": "Where our DFT code holds a lanthanide's 4f shell in the core, it uses pslibrary's PAW files with an added f projector. That projector was set by agreement with VASP, so a repeat in VASP isn't wholly independent. "}, "run_times": ["melt and quench of 2 cells with the learned potential PET-MAD, 64 runs (166 atoms): 3,091 to 5,809 s each on 4 vCPUs (AMD EPYC, Intel Xeon).", "r²SCAN relaxation in our DFT code, 128 runs (166 atoms): 147 to 1,119 s each on 16 vCPUs (AMD EPYC, Intel Xeon).", "HSE06 single point in our DFT code, 4 runs (166 atoms): 480 to 665 s each on 16 vCPUs (AMD EPYC)."]}